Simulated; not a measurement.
{"molecule": "FeI(CO)2", "what": "How dicarbonyliodoiron ionises, takes up an electron and breaks into ions, in the gas", "formula": "C2FeIO2", "ligands": {"CO": "carbonyl"}, "about": "Each species is calculated as one molecule in vacuum, in its lowest form found. Molecules are chosen to fill series, and some have never been made.", "series": ["The ions of MI(CO)2, in the gas", "The ions of Fe(CO)2X, in the gas", "The ions of FeIₙ(CO)2, in the gas", "The ions of FeI(CO)ₙ, in the gas", "Ions by the loss of I from MI(CO)2, in the gas", "Ions by the loss of X from Fe(CO)2X, in the gas", "Ions by the loss of I from FeI(CO)ₙ, in the gas", "Ions by the loss of CO from MI(CO)2, in the gas", "Ions by the loss of CO from Fe(CO)2X, in the gas", "Ions by the loss of CO from FeIₙ(CO)2, in the gas", "Ions by the loss of CO from FeI(CO)ₙ, in the gas"], "method": {"program": "PySCF 2.15.1, with density fitting. Our own code converges most of its orbitals, by direct minimisation, moves the atoms, and does some of its sums in a faster order.", "structures": "Relaxed in ωB97X-D3(BJ) and def2-TZVP (def2-SVP on C and H past 12 atoms), with core potentials beyond Kr, and with diffuse s and p functions for an anion. Differences of its forces gave the harmonic vibrations. Hirshfeld's charges and spins rest on spherical, spin-restricted Hartree–Fock atoms in their ground configurations, with fractional fillings.", "search": "A neutral's shapes, conformers and spins were searched with the learned potential OrbMol-v2, and then with DFT. Each ion was relaxed in its likely spins, first in def2-SVP, from the neutral's structure, from forms that the potential proposed and, with up to 8 atoms, from stretched and bent ones. It's the lowest form that any start reached, even if its bonds changed. Other isomers weren't searched for, and may lie lower.", "energies": "Differences of single points on those structures, with all electrons and scalar relativity (X2C), in x2c-TZVPPall with diffuse s, p and d functions (on H, x2c-TZVPall with a diffuse s). Each electronic state is the lowest found in ωB97X-D3(BJ), and the other methods start from it. Open shells are unrestricted, and so is a singlet where that was found to lower it. The main method is ωB97M-V, whose VV10 term is added after convergence, and B2GP-PLYP is a double hybrid. Each species has the spin that is lowest in ωB97M-V, unless all three other functionals put another lower. PBE0, and r²SCAN more so, tend to spread a hole or an extra electron too widely, which makes such ions too stable. An anion counts only if it holds its electron, in ωB97M-V and at its own structure, since the energy of one that doesn't depends on the basis.", "CCSD(T)": "On BHandHLYP's determinant of the same state, in x2c-QZVPPall with diffuse s to f functions (on H, x2c-TZVPPall with diffuse s and p). The empty orbitals are cut to the natural ones with fillings over about 10⁻⁴, and MP2 adds the rest. The valence is correlated, with the outer core of groups 1 to 12 and the filled d shell of groups 13 and 14. It isn't extrapolated to a complete basis.", "shared_terms": "Every method's value includes the same spin–orbit shift, from two-component X2C with Boettger's screening, in a split-valence basis, with 30% exact and 70% non-collinear Slater exchange, whose spin part is scaled where a transition metal's spin would otherwise change. In tests that scaling itself lowered a state by up to 0.14 eV (2% of an ionisation energy), and which states had it isn't recorded. The shift can also miss much of a degenerate level's lowering, which matters most in small radicals of heavy metals. Adiabatic values and thresholds are for 0 K, with the same unscaled zero-point energies. Vertical ones have none. An affinity is positive where the anion lies below the neutral.", "neutrals_whose_search_was_refined_in_PBE0-D3(BJ)_in_dft": ["FeI(CO)2", "Fe(CO)2", "CO"]}, "checks_against_measurements": ["On 24 measured vertical ionisation energies of transition metals' compounds (d⁰ and d¹⁰ halides and oxides, metallocenes and two carbonyls), ωB97M-V is off by a mean of 0.22 eV (2.3%), which passes the limit of 5% that was set beforehand, as do its trends. It had no case like this one, so this counts as unchecked.", "On 23 measured adiabatic ionisation energies of transition metals' compounds (small oxides, carbonyls, Cp compounds and three monofluorides), ωB97M-V is off by a mean of 0.22 eV (2.9%), which passes the limit of 5% that was set beforehand, as do its trends. It had no case like this one, so this counts as unchecked.", "On 36 measured adiabatic electron affinities of transition metals' compounds (mostly oxides and carbonyls, with only two halides), ωB97M-V is off by a mean of 0.20 eV (9.8%), which passes the limit of 12% that was set beforehand, as do its trends. It had no case like this one, so this counts as unchecked.", "On 14 measured vertical detachment energies (two thirds of them of metal halides' closed-shell anions), ωB97M-V is off by a mean of 0.13 eV (2.7%), but that is too few to judge. It gave no value for 1 more. Its mean signed error is -2.0%, and its largest is 0.22 eV. Its differences between related molecules are 17% off, and 5 of the 5 that are clearly not zero have the right sign. The other methods' mean errors are PBE0-D3(BJ) 11.1% on 14, r²SCAN-D4 15.0% on 14, B2GP-PLYP-D3(BJ) 5.4% on 14, CCSD(T) 1.2% on 14.", "On 16 measured thresholds of dissociative ionisation (of halomethanes, three hydrides and three carbonyls), ωB97M-V is off by a mean of 0.25 eV (2.1%), which passes the limit of 3% that was set beforehand, as do its trends. It had no case like this one, so this counts as unchecked.", "Vertical affinities and the other thresholds have no check of their own."], "check_of_the_search": "120 of these molecules, of up to 25 atoms, were drawn at random and calculated again from other starts, with twice the search. Of 63 main-group ones, 59 kept their ionisation energies and adiabatic affinity within 0.05 eV (about 0.5% of an ionisation energy), and in 1 a value changed by over 0.2 eV or only one search found the ion. Of 57 with a transition metal, 54 kept their ionisation energies and adiabatic affinity within 0.05 eV (about 0.5% of an ionisation energy), and in none a value changed by over 0.2 eV or only one search found the ion.", "check_in_a_second_code": "Psi4 1.11 repeated ωB97M-V's single points for 56 small molecules drawn at random, from its own first guess and with no search for the electronic state. Of 99 adiabatic ionisation energies and affinities, 88 agree within 0.02 eV (about 0.2% of an ionisation energy, or 1% of an affinity), and 9 differ by over 0.1 eV. In 8 of those Psi4's total energies are the higher, as they would be if it stopped in a higher state. The median difference is 0.3 meV. ", "doubts": ["ωB97X-D3(BJ)'s bonds from iodine to heavy atoms are often 1 to 2% shorter than PBE0-D3(BJ)'s, and probably too short and stiff. We estimate that this lowers every method's vertical affinity and detachment energy by about 0.05 eV for each iodine, and by up to 0.3 eV (10 to 17%) in SnI4.", "Some of these results are doubtful; see the notes after them."], "ionisation": {"vertical_ionisation_energy": {"eV": {"ωB97M-V": 8.16, "PBE0-D3(BJ)": 8.16, "r²SCAN-D4": 8.26, "B2GP-PLYP-D3(BJ)": 8.21, "CCSD(T)": 7.99}, "agreement": "They agree on its sign, and span 0.27 eV (3% of ωB97M-V's).", "of_which_eV": {"spin–orbit": -0.02}}, "adiabatic_ionisation_energy": {"eV": {"ωB97M-V": 7.74, "PBE0-D3(BJ)": 7.82, "r²SCAN-D4": 8.1, "B2GP-PLYP-D3(BJ)": 7.85, "CCSD(T)": 7.7}, "agreement": "They agree on its sign, and span 0.40 eV (5% of ωB97M-V's).", "of_which_eV": {"zero-point": 0.0, "spin–orbit": -0.01}}, "the_ion's_relaxation_from_the_neutral's_structure_in_ωB97M-V_eV": -0.44, "the_orbital_that_is_emptied_in_ωB97M-V": {"percent_on": {"Fe 3d": 63, "C 2p": 15, "O 2p": 10, "I 5p": 7}, "rms_radius_Å": 1.6, "without_that_electron_it_is_a": "quintet"}}, "attachment": {"vertical_electron_affinity": {"eV": {"ωB97M-V": 1.48, "PBE0-D3(BJ)": 1.67, "r²SCAN-D4": 2.02, "B2GP-PLYP-D3(BJ)": 1.32, "CCSD(T)": 1.62}, "agreement": "They agree on its sign, and span 0.70 eV (47% of ωB97M-V's).", "of_which_eV": {"spin–orbit": -0.01}}, "adiabatic_electron_affinity": {"eV": {"ωB97M-V": 1.93, "PBE0-D3(BJ)": 2.17, "r²SCAN-D4": 2.65, "B2GP-PLYP-D3(BJ)": 1.99, "CCSD(T)": 2.33}, "agreement": "They agree on its sign, and span 0.72 eV (37% of ωB97M-V's).", "of_which_eV": {"zero-point": -0.01, "spin–orbit": -0.01}}, "anion's_vertical_detachment_energy": {"eV": {"ωB97M-V": 2.49, "PBE0-D3(BJ)": 2.61, "r²SCAN-D4": 2.92, "B2GP-PLYP-D3(BJ)": 2.47, "CCSD(T)": 2.66}, "agreement": "They agree on its sign, and span 0.45 eV (18% of ωB97M-V's).", "of_which_eV": {"spin–orbit": -0.01}}, "the_ion's_relaxation_from_the_neutral's_structure_in_ωB97M-V_eV": -0.46, "the_extra_electron's_orbital_in_the_relaxed_anion_in_ωB97M-V": {"percent_on": {"Fe 3d": 49, "C 2p": 30, "O 2p": 17}, "rms_radius_Å": 1.6, "without_that_electron_it_is_a": "quartet"}}, "breaking": {"a_threshold_is": "The least energy that an electron has to bring, for two parts at rest in their lowest forms. An ion can appear later than that, since no barrier or rate of breaking is calculated, and attachment happens only at the molecule's resonances, which aren't calculated either. A negative threshold means that the step gives out energy. To break a bond into neutrals or an ion pair, an electron usually has to excite the molecule first, which can take several eV more than the energy given. Only the breaks that are listed were calculated, and another, such as one within a ligand or the loss of H2 or HX, may need less.", "breaks": [{"parts": [{"species": "Fe(CO)2", "name": "dicarbonyliron", "spins": {"Fe(CO)2": "triplet", "Fe(CO)2⁺": "quartet", "Fe(CO)2⁻": "doublet"}, "in_ωB97M-V_eV": {"adiabatic ionisation energy": 6.28, "adiabatic electron affinity": 0.87}}, {"species": "I", "name": "iodine atom", "spins": {"I": "doublet", "I⁺": "triplet", "I⁻": "singlet"}, "in_ωB97M-V_eV": {"adiabatic ionisation energy": 10.32, "adiabatic electron affinity": 2.92}}], "thresholds": [{"bond dissociation energy at 0 K": "FeI(CO)2 → Fe(CO)2 + I", "eV": {"ωB97M-V": 3.03, "PBE0-D3(BJ)": 3.09, "r²SCAN-D4": 3.18, "B2GP-PLYP-D3(BJ)": 2.44, "CCSD(T)": 2.8}, "agreement": "They agree on its sign, and span 0.74 eV (24% of ωB97M-V's).", "of_which_eV": {"zero-point": 0.0, "spin–orbit": -0.29}}, {"dissociative ionisation": "e⁻ + FeI(CO)2 → Fe(CO)2⁺ + I + 2 e⁻", "eV": {"ωB97M-V": 9.31, "PBE0-D3(BJ)": 9.5, "r²SCAN-D4": 9.82, "B2GP-PLYP-D3(BJ)": 9.27, "CCSD(T)": 9.45}, "agreement": "They agree on its sign, and span 0.55 eV (6% of ωB97M-V's).", "of_which_eV": {"zero-point": 0.0, "spin–orbit": -0.29}, "dissociation_energy_of_FeI(CO)2⁺_into_these_in_ωB97M-V_eV": 1.57}, {"dissociative ionisation": "e⁻ + FeI(CO)2 → Fe(CO)2 + I⁺ + 2 e⁻", "eV": {"ωB97M-V": 13.36, "PBE0-D3(BJ)": 13.45, "r²SCAN-D4": 13.57, "B2GP-PLYP-D3(BJ)": 12.71, "CCSD(T)": 13.05}, "agreement": "They agree on its sign, and span 0.86 eV (6% of ωB97M-V's).", "of_which_eV": {"zero-point": 0.0, "spin–orbit": -0.5}, "dissociation_energy_of_FeI(CO)2⁺_into_these_in_ωB97M-V_eV": 5.62}, {"dissociative attachment": "e⁻ + FeI(CO)2 → Fe(CO)2⁻ + I", "eV": {"ωB97M-V": 2.16, "PBE0-D3(BJ)": 2.06, "r²SCAN-D4": 1.96, "B2GP-PLYP-D3(BJ)": 2.29, "CCSD(T)": 1.96}, "agreement": "They agree on its sign, and span 0.33 eV (15% of ωB97M-V's).", "of_which_eV": {"zero-point": -0.02, "spin–orbit": -0.29}, "dissociation_energy_of_FeI(CO)2⁻_into_these_in_ωB97M-V_eV": 4.1}, {"dissociative attachment": "e⁻ + FeI(CO)2 → Fe(CO)2 + I⁻", "eV": {"ωB97M-V": 0.11, "PBE0-D3(BJ)": 0.12, "r²SCAN-D4": 0.18, "B2GP-PLYP-D3(BJ)": -0.47, "CCSD(T)": -0.14}, "agreement": "They disagree on its sign, and span 0.65 eV (591% of ωB97M-V's).", "of_which_eV": {"zero-point": 0.0, "spin–orbit": 0.02}, "dissociation_energy_of_FeI(CO)2⁻_into_these_in_ωB97M-V_eV": 2.04}, {"ion pair": "e⁻ + FeI(CO)2 → Fe(CO)2⁺ + I⁻ + e⁻", "eV": {"ωB97M-V": 6.39, "PBE0-D3(BJ)": 6.53, "r²SCAN-D4": 6.82, "B2GP-PLYP-D3(BJ)": 6.35, "CCSD(T)": 6.51}, "agreement": "They agree on its sign, and span 0.47 eV (7% of ωB97M-V's).", "of_which_eV": {"zero-point": 0.0, "spin–orbit": 0.02}}]}, {"parts": [{"species": "FeI(CO)", "name": "carbonyliodoiron", "spins": {"FeI(CO)": "quartet", "FeI(CO)⁺": "quintet", "FeI(CO)⁻": "triplet"}, "in_ωB97M-V_eV": {"adiabatic ionisation energy": 8.02, "adiabatic electron affinity": 1.47}}, {"species": "CO", "name": "carbon monoxide", "spins": {"CO": "singlet", "CO⁺": "doublet"}, "in_ωB97M-V_eV": {"adiabatic ionisation energy": 14.21}, "notes": ["No form of CO⁻ was found that holds its electron and lies less than 1 eV above CO, in ωB97X-D3(BJ) and without zero-point energy."]}], "thresholds": [{"bond dissociation energy at 0 K": "FeI(CO)2 → FeI(CO) + CO", "eV": {"ωB97M-V": 0.75, "PBE0-D3(BJ)": 0.85, "r²SCAN-D4": 1.08, "B2GP-PLYP-D3(BJ)": 0.57, "CCSD(T)": 0.74}, "agreement": "They agree on its sign, and span 0.51 eV (68% of ωB97M-V's).", "of_which_eV": {"zero-point": -0.06, "spin–orbit": 0.0}}, {"dissociative ionisation": "e⁻ + FeI(CO)2 → FeI(CO)⁺ + CO + 2 e⁻", "eV": {"ωB97M-V": 8.77, "PBE0-D3(BJ)": 9.0, "r²SCAN-D4": 9.51, "B2GP-PLYP-D3(BJ)": 8.93, "CCSD(T)": 8.8}, "agreement": "They agree on its sign, and span 0.74 eV (8% of ωB97M-V's).", "of_which_eV": {"zero-point": -0.06, "spin–orbit": -0.02}, "dissociation_energy_of_FeI(CO)2⁺_into_these_in_ωB97M-V_eV": 1.03}, {"dissociative ionisation": "e⁻ + FeI(CO)2 → FeI(CO) + CO⁺ + 2 e⁻", "eV": {"ωB97M-V": 14.97, "PBE0-D3(BJ)": 14.82, "r²SCAN-D4": 14.91, "B2GP-PLYP-D3(BJ)": 14.6, "CCSD(T)": 14.74}, "agreement": "They agree on its sign, and span 0.37 eV (2% of ωB97M-V's).", "of_which_eV": {"zero-point": -0.05, "spin–orbit": 0.0}, "dissociation_energy_of_FeI(CO)2⁺_into_these_in_ωB97M-V_eV": 7.23}, {"dissociative attachment": "e⁻ + FeI(CO)2 → FeI(CO)⁻ + CO", "eV": {"ωB97M-V": -0.72, "PBE0-D3(BJ)": -0.56, "r²SCAN-D4": -0.44, "B2GP-PLYP-D3(BJ)": -0.48, "CCSD(T)": -0.98}, "agreement": "They agree on its sign, and span 0.54 eV (75% of ωB97M-V's).", "of_which_eV": {"zero-point": -0.05, "spin–orbit": 0.01}, "dissociation_energy_of_FeI(CO)2⁻_into_these_in_ωB97M-V_eV": 1.22}, {"ion pair": "e⁻ + FeI(CO)2 → FeI(CO)⁻ + CO⁺ + e⁻", "eV": {"ωB97M-V": 13.5, "PBE0-D3(BJ)": 13.42, "r²SCAN-D4": 13.4, "B2GP-PLYP-D3(BJ)": 13.54, "CCSD(T)": 13.02}, "agreement": "They agree on its sign, and span 0.52 eV (4% of ωB97M-V's).", "of_which_eV": {"zero-point": -0.04, "spin–orbit": 0.01}}]}], "notes": ["In ωB97M-V the lowest dissociative ionisation here is e⁻ + FeI(CO)2 → FeI(CO)⁺ + CO + 2 e⁻, at 8.77 eV. It's the lowest in the other methods too.", "In ωB97M-V the lowest dissociative attachment here is e⁻ + FeI(CO)2 → FeI(CO)⁻ + CO, at -0.72 eV. It's the lowest in the other methods too."]}, "structures": [{"species": "FeI(CO)2", "spin": "quartet", "⟨S²⟩_in_ωB97M-V": 3.81, "spins_relaxed": ["doublet", "quartet"], "electronic_energies_of_other_low_spins_over_this_one_eV": {"doublet": {"ωB97M-V": 0.49, "PBE0-D3(BJ)": 0.42, "r²SCAN-D4": 0.0, "B2GP-PLYP-D3(BJ)": -0.01}}, "in_ωB97X-D3(BJ)": {"parts": [{"part": "Fe", "count": 1, "Hirshfeld_charge_e": 0.16, "Hirshfeld_spin": 2.89}, {"part": "I", "count": 1, "distances_Å": {"Fe–I": 2.476}, "Hirshfeld_charge_e": -0.28, "Hirshfeld_spin": 0.12}, {"part": "CO", "count": 2, "distances_Å": {"Fe–C": 1.947}, "Hirshfeld_charge_e": 0.06, "Hirshfeld_spin": -0.01}], "angles_degrees": {"C–Fe–C": [113], "C–Fe–I": [123]}, "zero_point_energy_eV": 0.419, "harmonic_wavenumbers_cm⁻¹": "40 54 62 227 271 301 302 337 373 434 2146 2218", "atoms_Å": "Fe 0.000 0.000 0.000; I 1.100 -1.442 -1.686; C -0.014 1.944 -0.106; O 0.024 3.065 -0.241; C -0.935 -0.697 1.560; O -1.457 -1.181 2.436"}}, {"species": "FeI(CO)2⁺", "spin": "quintet", "⟨S²⟩_in_ωB97M-V": 6.02, "spins_relaxed": ["singlet", "triplet", "quintet"], "starts_relaxed": {"by the learned potential": 26, "by DFT": 14}, "in_ωB97X-D3(BJ)": {"parts": [{"part": "Fe", "count": 1, "Hirshfeld_charge_e": 0.45, "Hirshfeld_spin": 3.51}, {"part": "I", "count": 1, "distances_Å": {"Fe–I": 2.401}, "Hirshfeld_charge_e": 0.02, "Hirshfeld_spin": 0.37}, {"part": "CO", "count": 2, "distances_Å": {"Fe–C": 2.116}, "Hirshfeld_charge_e": 0.26, "Hirshfeld_spin": 0.06}], "angles_degrees": {"C–Fe–C": [138], "C–Fe–I": [111]}, "zero_point_energy_eV": 0.424, "harmonic_wavenumbers_cm⁻¹": "41 45 66 224 258 286 292 305 307 335 2334 2342", "atoms_Å": "Fe 0.000 0.000 0.000; I 1.050 -1.349 -1.686; C 0.190 2.062 -0.438; O 0.360 3.108 -0.783; C -0.860 -1.202 1.514; O -1.265 -1.945 2.238"}}, {"species": "FeI(CO)2⁻", "spin": "triplet", "⟨S²⟩_in_ωB97M-V": 2.4, "spins_relaxed": ["singlet", "triplet", "quintet"], "starts_relaxed": {"by the learned potential": 54, "by DFT": 17}, "in_ωB97X-D3(BJ)": {"parts": [{"part": "Fe", "count": 1, "Hirshfeld_charge_e": -0.04, "Hirshfeld_spin": 2.36}, {"part": "I", "count": 1, "distances_Å": {"Fe–I": 2.561}, "Hirshfeld_charge_e": -0.45, "Hirshfeld_spin": 0.09}, {"part": "CO", "count": 2, "distances_Å": {"Fe–C": 1.804}, "Hirshfeld_charge_e": -0.26, "Hirshfeld_spin": -0.22}], "angles_degrees": {"C–Fe–C": [96], "C–Fe–I": [132]}, "zero_point_energy_eV": 0.427, "harmonic_wavenumbers_cm⁻¹": "54 60 67 188 283 373 384 480 499 570 1906 2019", "atoms_Å": "Fe 0.000 0.000 0.000; I 1.187 -1.469 -1.729; C -0.180 1.789 0.151; O -0.349 2.924 0.334; C -0.942 -0.396 1.487; O -1.561 -0.551 2.459"}}], "notes_on_the_results": {"doubts": ["ωB97M-V is 0.48 eV from CCSD(T) for e⁻ + FeI(CO)2 → FeI(CO)⁻ + CO⁺ + e⁻ (and over 0.35 eV for the adiabatic electron affinity), so the main value is unsure.", "The double hybrid lies 0.65 eV outside the other functionals' range for e⁻ + FeI(CO)2 → Fe(CO)2 + I⁺ + 2 e⁻. Either side may be wrong, as where one determinant describes a species badly.", "The spin–orbit shift, which is only rough for a transition metal's ions, is 0.50 eV for e⁻ + FeI(CO)2 → Fe(CO)2 + I⁺ + 2 e⁻.", "In ωB97M-V, FeI(CO)2⁻ is a mixture of spins (⟨S²⟩ is 2.40, against 2.00 for a pure triplet), and no energy is corrected for that.", "In the reference determinant of CCSD(T), Fe(CO)2 is a mixture of spins (⟨S²⟩ is 2.26, against 2.00 for a pure triplet), which makes CCSD(T) and B2GP-PLYP-D3(BJ) less sure.", "The methods disagree on the spin of Fe(CO)2⁻: the quartet is lower in r²SCAN-D4, by up to 0.31 eV. The relaxed Fe(CO)2⁻ is taken as the doublet in every method.", "In ωB97M-V, Fe(CO)2⁻ is a mixture of spins (⟨S²⟩ is 2.08, against 0.75 for a pure doublet), and no energy is corrected for that.", "In ωB97M-V, FeI(CO)⁻ is a mixture of spins (⟨S²⟩ is 2.41, against 2.00 for a pure triplet), and no energy is corrected for that.", "In ωB97M-V, FeI(CO)2⁻ at the neutral's structure is a mixture of spins (⟨S²⟩ is 2.63, against 2.00 for a pure triplet), and no energy is corrected for that."]}, "run_times": ["ωB97X-D3(BJ) relaxations of a neutral species, with its vibrations, and its single points in four functionals and with spin–orbit coupling, and its ions at that structure, its Hartree–Fock orbitals and its dipole in small fields, in PySCF (6 atoms): 1,435 s on 8 vCPUs (AMD EPYC).", "CCSD(T) in a quadruple-zeta basis, in PySCF, 18 runs (4 to 6 atoms): 271 to 4,081 s each on 16 vCPUs (AMD EPYC).", "search over the ions' shapes, conformers and spins, with the learned potential OrbMol-v2, 3 runs (4 to 6 atoms): 21 to 34 s each on 4 vCPUs (AMD EPYC, Intel Xeon).", "ωB97X-D3(BJ) relaxations of a cation, with its vibrations, and its single points in four functionals and with spin–orbit coupling, in PySCF (6 atoms): 1,540 s on 8 vCPUs (AMD EPYC).", "ωB97X-D3(BJ) relaxations of an anion, with its vibrations, and its single points in four functionals and with spin–orbit coupling, in PySCF (6 atoms): 1,923 s on 8 vCPUs (AMD EPYC).", "ωB97X-D3(BJ) relaxations of a neutral species, with its vibrations, and its single points in four functionals and with spin–orbit coupling, and its ions at that structure, its Hartree–Fock orbitals and its dipole in small fields, in PySCF, 4 runs (1 to 5 atoms): 21 to 1,137 s each on 4 vCPUs (AMD EPYC, Intel Xeon).", "ωB97X-D3(BJ) relaxations of a cation, with its vibrations, and its single points in four functionals and with spin–orbit coupling, in PySCF, 4 runs (1 to 5 atoms): 26 to 600 s each on 4 vCPUs (AMD EPYC).", "ωB97X-D3(BJ) relaxations of an anion, with its vibrations, and its single points in four functionals and with spin–orbit coupling, in PySCF, 3 runs (1 to 5 atoms): 39 to 1,205 s each on 4 vCPUs (AMD EPYC).", "CCSD(T) in a quadruple-zeta basis, in PySCF, 5 runs (1 to 2 atoms): 7 to 45 s each on 4 vCPUs (AMD EPYC).", "search over shapes, conformers and spins, with the learned potential OrbMol-v2 (4 atoms): 22 s on 4 vCPUs (AMD EPYC).", "ωB97X-D3(BJ) relaxations of an anion, in PySCF (2 atoms): 14 s on 4 vCPUs (AMD EPYC)."]}